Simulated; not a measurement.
{"formula": "Y2Ni9Al", "space_group": "Cmmm", "property": "relaxed structure and formation energy", "method": {"name": "r²SCAN", "program": "dft", "known_error": "On magnetic metals in our tests, it missed measured formation enthalpies by 0.08 eV per atom and volumes by 2% on average. Its competing phases and elements may have used any of our builds. Put on one zero, their energies agreed within 0.13 meV per atom in nine of ten, but about one magnetic run in fifty ended in another state."}, "notes": ["A learned potential took the relaxation's first steps, and DFT finished it. No distortion of lower symmetry was looked for, except any that an order of spins or orbitals brings, so the crystal may be unstable against one.", "The hull is built from a list of measured and predicted phases of these elements, in the same method. Most of those were relaxed by a learned potential and then loosely by DFT, which in a few left the potential's cell as it was.", "In our tests the cohesive energies of 22 transition metals missed by 0.4 eV per atom on average, and a compound carries its elements' errors in proportion.", "The states at the Fermi level are averaged over about 0.1 eV.", "A label such as Ni1 counts that element's sites, in the structure's order.", "The formation energy is relative to hcp Y (ferromagnetic in r²SCAN, unlike the real metal; the moments lower that metal by about 40 meV per Y atom), ferromagnetic fcc Ni and fcc Al.", "Our list of phases has no other structure of this formula, so none was compared."], "caution": "Some of these results are doubtful; see the notes after them.", "values": {"formation_energy_eV_per_atom": -0.389, "energy_above_hull_meV_per_atom": 3, "cohesive_energy_eV_per_atom": 4.86, "band_gap_eV": 0.0, "states_at_fermi_level_per_eV_per_atom": 0.7, "unenhanced_sommerfeld_coefficient_mJ_per_K2_per_mol_of_atoms": 1.66, "density_g_per_cm3": 7.51, "volume_Å3_per_atom": 13.51, "magnetic_order": "ferromagnetic", "kind_of_order_is_decided_in_this_method": true, "net_moment_μB_per_formula_unit": 1.78, "dimensions_of_bonding": 3, "is_polar": false, "nearest_neighbours_Å": {"Ni–Ni": 2.42, "Ni–Al": 2.43, "Y–Ni": 2.78}, "neighbours": {"Y": "16 Ni at 2.78 to 3.20 Å and 2 Al at 3.21 Å", "Ni1": "8 Ni (4 at 2.42 and 4 at 2.43 Å) and 4 Y at 3.08 Å [icosahedron]", "Ni2": "8 Ni (4 at 2.42, 2 at 2.43 and 2 at 2.45 Å) and 4 Y at 3.06 Å [icosahedron]", "Ni3": "2 Al at 2.43 Å, 6 Ni (4 at 2.43 and 2 at 2.45 Å) and 4 Y at 3.20 Å [distorted icosahedron]", "Ni4": "8 Ni (5 at 2.42 to 2.43 and 3 at 2.80 to 2.82 Å), 1 Al at 2.43 Å and 3 Y (1 at 2.78 and 2 at 2.82 Å)", "Al": "8 Ni at 2.43 Å and 4 Y at 3.21 Å [icosahedron]"}, "shortest_distances_of_other_pairs_Å": {"Y–Y": 3.74}, "lowest_mixture_of_other_formulas": [{"formula": "YNi5", "space_group": "P6/mmm", "share_of_atoms": 0.5, "formation_energy_eV_per_atom": -0.292, "structure_is_from": "the Materials Project"}, {"formula": "YNi4Al", "space_group": "Cmmm", "share_of_atoms": 0.5, "formation_energy_eV_per_atom": -0.492, "structure_is_by_analogy": true}], "energy_above_that_mixture_meV_per_atom": 3}, "measured": ["Measured on YNi4.5Al0.5 (alloy, Haucke compound, P6/mmm): Sommerfeld coefficient 4.48 mJ/(K²·mol of atoms) (polycrystal, low-temperature calorimetry)."], "structure": {"cell": {"a": 4.891, "b": 8.379, "c": 7.911}, "sites": [["Y", "4k", 0, 0, 0.2364], ["Ni", "2b", 0.5, 0, 0], ["Ni", "4e", 0.25, 0.25, 0], ["Ni", "4f", 0.25, 0.25, 0.5], ["Ni", "8n", 0, 0.3318, 0.249], ["Al", "2c", 0.5, 0, 0.5]], "relaxed_in": "r²SCAN", "before_relaxation": {"source": "a guess, made by putting other elements into another crystal's structure, and relaxing or resizing it with learned potentials", "space_group": "Cmmm", "cell": {"a": 4.91, "b": 8.37, "c": 7.884}, "sites": [["Y", "4k", 0, 0, 0.2364], ["Ni", "2b", 0.5, 0, 0], ["Ni", "4e", 0.25, 0.25, 0], ["Ni", "4f", 0.25, 0.25, 0.5], ["Ni", "8n", 0, 0.3328, 0.2493], ["Al", "2c", 0.5, 0, 0.5]]}}, "notes_on_the_results": {"notes": ["The relaxed crystal is itself among the listed phases, one built by analogy with a form of La₂Ni₉Al.", "DFT often gives a metal weak moments that the real one lacks, so this one's may not be real."]}, "run_times": {"relaxation_and_ground_state": ["The learned potential PET-OMat, first guess at the structure, which DFT may not use (12 atoms): 13 s on 4 vCPUs (AMD EPYC).", "r²SCAN single point, 9 runs (12 atoms): from 10 s (180 k-points, light settings) to 28 s (180 k-points, spin-polarised, light settings) on 4 vCPUs (AMD EPYC), summing to 3.1 min.", "r²SCAN single point, 4 runs (12 atoms): from 11 s (600 k-points) to 19 s (600 k-points, spin-polarised) on 16 vCPUs (AMD EPYC), summing to 58 s.", "r²SCAN relaxation, 2 runs (12 atoms, 5 steps): 17 s (600 k-points) and 21 s (256 k-points, spin-polarised) on 16 vCPUs (AMD EPYC).", "r²SCAN single point with band energies (12 atoms, 600 k-points, bands at 244 k-points, spin-polarised): 44 s on 16 vCPUs (AMD EPYC).", "Together these used 51 vCPU-minutes."]}}